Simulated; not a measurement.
{"formula": "WCrMnAl", "space_group": "F-43m", "property": "optical response and colour of a metal", "method": {"name": "r²SCAN", "program": "dft", "known_error": "In our tests on 21 metals, its reflectance near 633 nm missed the measured one by 4 percentage points in the median, but by 19 to 28 in copper, TiN and AuAl₂, and in an earlier test by 38 in VN."}, "notes": ["The spectrum is that of independent particles, without local fields or spin–orbit coupling. The free electrons' damping isn't calculated, but taken as 0.1 eV. The transitions between bands are smeared by 0.1 eV, and their lifetimes, which would smooth peaks and dips, are left out.", "A reflectance is a flat surface's at normal incidence, and the colour is that of its mirror reflection in daylight. They and ε are means over polarisations. The film is free-standing and has that mean ε, and the sunlight is AM1.5G. The sphere is far smaller than the wavelength, and a value for a range is a mean over photon energy.", "These are the figures of the magnetic order that is given, and can change much with that order. The plasma energy and colour can be far off if the moments are false.", "The lowest plasmon is taken as the first energy at which ε₁ rises through zero with an ε₂ under 2, or under 5 if that zero is sharp. The strongest peak of energy loss can lie far higher. Over 8 eV ε₁ often grazes zero, so the plasmon can be many eV wide, and another zero could have counted. Its energy hasn't been tested against measurement.", "The remaining notes are on the crystal's structure and ground state.", "r²SCAN puts the magnetic metals Cr, Fe and Co too low in energy beside many of their compounds, so one that has been made can seem unstable, most of all where that element is among its competing phases.", "r²SCAN can give a metal moments that are too large, or that the real one lacks, and can choose the wrong order."], "structure": {"cell": {"a": 5.938}, "sites": [["W", "4a", 0, 0, 0], ["Cr", "4c", 0.25, 0.25, 0.25], ["Mn", "4d", 0.75, 0.75, 0.75], ["Al", "4b", 0.5, 0.5, 0.5]], "relaxed_in": "r²SCAN", "starting_structure": "a calculated one from the Open Quantum Materials Database"}, "values": {"unscreened_plasma_energy_of_free_electrons_eV": 2.88, "lowest_plasmon_eV": 22.46, "interband_onset_eV": null, "reflectance_percent": {"450 nm": 60, "550 nm": 56, "633 nm": 53, "650 nm": 54}, "permittivity_at_633_nm": {"ε1": 22, "ε2": 25}, "interband_ε2": {"0.5 eV": 18, "0.75 eV": 18, "1 eV": 11, "1.25 eV": 11, "1.5 eV": 17, "2 eV": 24, "3 eV": 37, "5 eV": 10}, "colour_CIELAB": {"L*": 79, "a*": -2, "b*": -4, "C*": 4}, "sunlight_absorbed_by_an_opaque_piece_percent": 47, "daylight_through_a_10_nm_film_percent": 13, "absorption_of_a_small_sphere_in_water_um2_per_um3": {"400 to 700 nm": 5.6, "700 to 1350 nm": 2.1}, "mean_interband_ε2_from_800_to_2500_nm": 15}, "ground_state": {"method": "r²SCAN", "program": "dft", "energy_above_hull_meV_per_atom": 128, "magnetic_order": "ferrimagnetic"}, "notes_on_the_results": {"notes": ["The mean ε₁ first rises through zero at 0.53 eV, but with an ε₂ of 24 that is too damped to count as a plasmon. The lowest zero that is sharp, or has little loss, is the plasmon at 22.46 eV.", "Up to 8 eV, the mean ε₂ of the transitions between bands has a local peak of 40 at 2.6 eV. It is already over 1 at 0.3 eV, the lowest energy that is looked at, so no onset is given. A clear window, in which it stays under 1 just above the plasmon, is looked for only where the plasmon lies under 5 eV.", "Between 0.5 and 5 eV, a small sphere of it in water absorbs with its most prominent peak at 0.76 eV, where its cross-section for each volume is 3.4 μm² per μm³ and ε is 6.4 + 19i. By 5 eV that cross-section has risen further, to 52. The sphere's plasmon needs ε₁ near −3.5 and a small ε₂."]}, "run_times": {"this_property": ["r²SCAN single point with independent-particle optics (4 atoms, 16×16×16 k-mesh, 58 bands, k·p interpolation between the k-points, spin-polarised): 2.0 min on 4 vCPUs (Intel Xeon)."]}}